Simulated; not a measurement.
{"formula": "KTl2PO4", "space_group": "Pmn2_1", "property": "one free layer's structure and bands, and the energy to peel it off the crystal", "method": {"name": "r²SCAN+rVV10, with HSE06 for the gap that is marked so", "program": "dft", "known_error": "In our tests its exfoliation energies lay within the wide scatter of measurements for three crystals and 35% under the one measurement for a fourth, the gaps of 11 monolayers were on average a fifth narrower than tunnelling spectra give on a substrate (which itself narrows them), and the ionisation energies of three dichalcogenides were within 0.15 eV of the usual values on a substrate, so that with the narrow gaps their affinities came out 0.4 to 0.6 eV too large, while wide-gap BN's ionisation energy was 1.5 eV too small. Those tests were all without HSE06."}, "notes": ["The layer's other figures leave out spin–orbit coupling.", "The layer was relaxed with about 14 Å of vacuum between its images, keeping its symmetry, and wasn't tested for distortions or unstable vibrations. Its cell is converged to about 0.3% by its stress, with any steps made between relaxations in fixed cells.", "The space group and the ground state are the bulk crystal's, as are the sizes of the errors in the later notes, though their warnings about the method hold for the layer too.", "The remaining notes are on the crystal's structure and ground state.", "The gap in r²SCAN+rVV10 is typically 20 to 30% too narrow, by our tests."], "caution": "Some of these results are doubtful; see the notes after them.", "values": {"exfoliation_energy_meV_per_Å2": 14.4, "exfoliation_energy_meV_per_atom": 38, "exfoliation_energy_from_a_better_stacking_meV_per_Å2": 19.4, "layer_band_gap_eV": 3.33, "layer_gap_is_direct": true, "layer_valence_top_at": "Γ", "layer_conduction_bottom_at": "Γ", "layer_band_gap_hse06_eV": 3.88, "layer_band_gap_with_spin_orbit_eV": 3.2, "layer_ionisation_energy_eV": 5.14, "layer_electron_affinity_eV": 1.81, "layer_magnetic_order": "none", "layer_thickness_between_outermost_nuclei_Å": 4.9, "layer_strain_when_freed_percent": {"least": -2.5, "greatest": 0.1}, "layer_spacing_in_the_crystal_Å": 7.1, "shortest_contact_between_layers_Å": 3.62}, "structure": {"free_layer": {"layer_group_in_its_standard_setting": "pm2_1n", "cell": {"a": 5.415, "b": 7.614, "gamma": 90.0}, "columns": ["element", "x", "y", "height_Å"], "atoms": [["K", 0.1294, 0.0, -1.008], ["K", 0.6294, 0.5, 1.008], ["Tl", 0.6377, 0.2592, -2.45], ["Tl", 0.6377, 0.7408, -2.45], ["Tl", 0.1377, 0.2408, 2.45], ["Tl", 0.1377, 0.7592, 2.45], ["P", 0.1331, 0.5, -0.778], ["P", 0.6331, 0.0, 0.778], ["O", 0.2636, 0.3327, -1.27], ["O", 0.2636, 0.6673, -1.27], ["O", 0.8591, 0.5, -1.25], ["O", 0.6347, 0.0, -0.787], ["O", 0.1347, 0.5, 0.787], ["O", 0.3591, 0.0, 1.25], ["O", 0.7636, 0.1673, 1.27], ["O", 0.7636, 0.8327, 1.27]], "relaxed_in": "r²SCAN+rVV10"}, "bulk_crystal": {"cell": {"a": 7.606, "b": 7.102, "c": 5.556}, "sites": [["K", "2a", 0, 0.1389, 0], ["Tl", "4b", 0.2354, 0.6625, 0.0034], ["P", "2a", 0, 0.9068, 0.5127], ["O", "2a", 0, 0.1282, 0.5005], ["O", "2a", 0, 0.829, 0.2525], ["O", "4b", 0.1672, 0.8469, 0.6483]], "relaxed_in": "r²SCAN+rVV10", "starting_structure": "a calculated one from the Alexandria database"}}, "ground_state": {"method": "r²SCAN+rVV10", "program": "dft", "energy_above_hull_meV_per_atom": 56, "magnetic_order": "none"}, "notes_on_the_results": {"notes": ["By an estimate from runs of rigid layers, the crystal would gain 5.0 meV/Å² by sliding its layers to another stacking.", "Where the edges lie is less sure than the gap, since other valleys may come close.", "In HSE06, by the DFT code, at the same positions and without spin–orbit coupling, the layer's gap is 3.88 eV, direct or nearly so. The crystal's gap in HSE06 is 2.08 eV.", "In the DFT code's r²SCAN+rVV10, the layer's gap is 3.20 eV with spin–orbit coupling and 3.33 eV without.", "The shortest contact between the crystal's layers is Tl–Tl, which may be partly a chemical bond, unlike those in the van der Waals crystals of our tests."]}, "run_times": {"this_property": ["r²SCAN+rVV10 single point, 25 runs (16 atoms): from 12 s (15 k-points, cell with vacuum) to 36 s (48 k-points) on 4 vCPUs (Intel Xeon), summing to 9.3 min.", "r²SCAN+rVV10 single point, 26 runs (16 atoms, 48 k-points): 8 to 37 s each on 16 vCPUs (Intel Xeon), summing to 5.6 min.", "r²SCAN+rVV10 relaxation in a fixed cell, 5 runs (16 atoms, 12 k-points, cell with vacuum): from 8 s (5 steps) to 28 s (8 steps) on 16 vCPUs (Intel Xeon), summing to 76 s.", "r²SCAN+rVV10 single point with band energies, 2 runs (16 atoms, bands at 36 k-points, cell with vacuum): 18 s (12 k-points) and 25 s (15 k-points) on 16 vCPUs (Intel Xeon).", "r²SCAN+rVV10 single point with band energies, 2 runs (16 atoms, cell with vacuum): 20 s (12 k-points, bands at 4 k-points) and 22 s (15 k-points, bands at 8 k-points) on 4 vCPUs (Intel Xeon).", "HSE06 single point with band energies (16 atoms, 8 k-points, bands at 1 k-point, cell with vacuum): 18 s on 32 vCPUs (Intel Xeon).", "HSE06 single point with band energies (16 atoms, 36 k-points, bands at 1 k-point): 12 s on 16 vCPUs (AMD EPYC).", "r²SCAN+rVV10+SOC single point with band energies, 2 runs (16 atoms, 12 k-points, cell with vacuum): 38 s (with a search for the band edges over many further k-points) and 39 s (bands at 13 k-points) on 16 vCPUs (Intel Xeon).", "Together these used 3.3 vCPU-hours."]}}